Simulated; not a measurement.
{"formula": "Zr3MoMn8", "space_group": "P1", "property": "magnetic moments under pressure", "method": {"name": "r²SCAN, from cells of slightly less and more volume with the shape and atoms relaxed, at 0 K", "program": "dft", "known_error": "In our tests of r²SCAN on three strongly magnetic metals, the net moment's fall with pressure was within 12% of the measured one in two of them, but three times too small in YFe₂, and in 29 crystals whose d ln m/d ln V was 1 or more, another meta-GGA found no magnetic order in half, and typically differed by a factor of two in the rest."}, "notes": ["r²SCAN can give V, Cr or Mn moments that are too large, or that the real metal lacks, and may then make it far too soft. In one test, on ten metals in which a third or more of the atoms were of those elements and had at least 1 μB, three bulk moduli were 24 to 43% below the measured ones, and the rest within 18%.", "The remaining notes are on the crystal's structure and ground state.", "A non-collinear magnetic order, of which none was calculated, may be lower.", "r²SCAN can give a metal moments that are too large, or that the real one lacks, and can choose the wrong order.", "r²SCAN's large moments on Mn made several metals' volumes over 5% too large in our tests."], "caution": "The crystal's structure or ground state is in some doubt; see the notes after the results.", "values": {"log_moment_slope_with_log_volume": 1.33, "hydrostatic_bulk_modulus_GPa": 89.0}, "structure": {"cell": {"a": 5.087, "b": 5.128, "c": 8.884, "alpha": 73.57, "beta": 73.64, "gamma": 60.67}, "sites": [["Zr", "1a", 0, 0, 0], ["Zr", "1a", 0.1182, 0.1292, 0.6206], ["Zr", "1a", 0.503, 0.5024, 0.4822], ["Mo", "1a", 0.6203, 0.6214, 0.1159], ["Mn", "1a", 0.0693, 0.5768, 0.8162], ["Mn", "1a", 0.0861, 0.5538, 0.2992], ["Mn", "1a", 0.0941, 0.0522, 0.2953], ["Mn", "1a", 0.3118, 0.3187, 0.0569], ["Mn", "1a", 0.5694, 0.077, 0.813], ["Mn", "1a", 0.5764, 0.5827, 0.8128], ["Mn", "1a", 0.592, 0.0479, 0.3018], ["Mn", "1a", 0.8094, 0.8133, 0.5553]], "relaxed_in": "r²SCAN", "starting_structure": "a calculated one from the Alexandria database"}, "ground_state": {"method": "r²SCAN", "program": "dft", "energy_above_hull_meV_per_atom": 73, "magnetic_order": "ferrimagnetic", "kind_of_order_is_decided_in_this_method": false}, "notes_on_the_results": {"notes": ["With 2% less and more volume (steps of 0.02 in ln V), and the shape and atoms relaxed, in the same magnetic order, the pressure changes by +1.84 and −1.72 GPa, which is a bulk modulus of 89.0 GPa. Each 1% of volume changes a by 0.35%, b by 0.33% and c by 0.33%, and the angles too.", "The integral of the spin density's size, which is 2.49 μB per atom, changes by −2.73% when squeezed and by +2.59% when stretched, so d ln m/d ln V is 1.33. The net moment changes by −0.082 and +0.089 μB per formula unit.", "The remaining notes are on the crystal's structure and ground state.", "The crystal's relaxation began in space group R3m with 12 atoms in the primitive cell, and didn't keep that symmetry.", "The magnetic order is undecided, since the lowest states are too close to rank with confidence.", "Against the structure on which the magnetic orders were first compared, the lowest one's relaxation strains the crystal by up to 2.2% and shifts atoms by up to 0.12 Å."]}, "run_times": {"this_property": ["r²SCAN relaxation in a fixed cell, 9 runs (12 atoms, 500 k-points, spin-polarised): from 3.0 min (4 steps) to 11 min (7 steps) on 16 vCPUs, summing to 66 min."]}}